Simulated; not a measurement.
{"fragment": "Rh", "formula": "Rh", "covered_by": "Al(CH3)*, 4 in the cell, or 4.0 a nm²", "face": "RhAl(110)", "about": "Part of a network of reactions for the thermal atomic layer deposition of RhAl on itself. The slab was cut from the crystal at rev-vdW-DF2's lattice (a = 2.990 Å), and is 6.4 Å thick, with its lowest 50% of atoms held and Al and Rh outermost. In rev-vdW-DF2 it had the lowest surface energy of 8 endings of 5 low-index faces that aren't polar, each in its smallest cell, at chemical potentials midway between those of the film's equilibria with its two neighbouring solids. In rev-vdW-DF2's tests of this slab with Cl, CO and an adatom, a finer k-mesh than the energies' moved an energy of adsorption by up to 0.04 eV (2.3%), a wider cell (where the site was the same) by 0.009 eV (0.5%), and more held layers by 0.06 eV (3.7%), where the percentages are of those energies' mean size.", "method": "Plane-wave PAW DFT in our DFT code. rev-vdW-DF2 made the structures and vibrations, from starts that learned potentials proposed, and r²SCAN+rVV10, optB88-vdW and RPBE are single points on those structures. optB88-vdW is close kin to rev-vdW-DF2, so their agreement shows little. RPBE has no dispersion, so it binds large fragments too weakly, to the slab and to each other. A star marks what is adsorbed. Energies are electronic, with no zero-point energy unless they say so. PET-MAD ran with D3 dispersion. The slab is Al32Rh32, with its lowest 32 atoms held, in a cell of 1.01 nm² by 25 Å, with a dipole correction. Its k-mesh is 2×2 shifted for structures and 3×3 for energies, which are extrapolated from a Gaussian smearing of 0.2 eV. Each energy had a search for lower electronic states. rev-vdW-DF2's also tested for a magnet, and the other methods have spin only where it found one. In a bond or a structure the slab's atoms are marked (s) and the layer's (l), and z is from the slab's highest atom under the layer alone. Atoms count as bonded within 1.22 times the sum of their covalent radii plus 0.1 Å, and hollows of different stacking aren't told apart. Wavenumbers are with the slab held still, so by the reduced mass the stretch of a bond to one of its atoms is too low, by up to about half where that atom is much the lighter. The layer is held still too, so the stretch of a heavy atom's bond to one of its light atoms can be several times too low. The layer's copies are spectators, and whatever the equation names is added to them. Every structure has that same count, which stay whole on the slab but are arranged anew, and its energy is taken against the layer alone, as its own search arranged it, which needn't be the lowest way. What is added can squeeze the spectators into the rest of a small cell, which can cost more than on a wide face at this coverage. Only a metal atom that is added, bare or in a complex, may bond to spectators, and not if one of its ligands is their like. Any other bond to one counts as another species, and so as another step. Whether such a layer would form, or last at a process's temperature, isn't tested here.", "the_layer_alone_in_rev-vdW-DF2": {"copies_by_their_bonds": {"Al to 2 Al and 2 Rh": 4}}, "known_errors": ["Against 9 binding energies of H, O and small molecules on Ru, Rh and Ir, derived from measurements, the mean absolute error was 0.33 eV (29% of the mean size) in rev-vdW-DF2, 0.49 (43%) in r²SCAN+rVV10, 0.33 (29%) in optB88-vdW and 0.29 (25%) in RPBE. In rev-vdW-DF2, all of them were too strong. RPBE's error is mostly that of NH₃ and two alkanes, which it binds too weakly or not at all. In rev-vdW-DF2, 7 differences between them of over 0.2 eV (0.61 on average) were 25% off, and 100% had the right sign. So rev-vdW-DF2 missed our pass mark (0.2 eV and 25%, with differences under 50% off and 85% right in sign). Trends between faces are barely tested. No measured case had a halogen, a precursor or a large ligand, or was on Mo or a compound.", "That check is of clean faces. Among spectators only two values were checked, water's binding among O on Ru and CO's barrier to burning among O on Rh (with 0.44 of a layer, against the measured 0.5), and the mean absolute error was 0.18 eV (20% of the mean size) in rev-vdW-DF2, 0.33 (37%) in r²SCAN+rVV10, 0.18 (21%) in optB88-vdW and 0.27 (30%) in RPBE. These are too few for a pass.", "A lower arrangement may exist. A fragment that is no step's reactant has seldom had such a start.", "Of 161 random states and tops on covered faces, a search twice as long from another seed found one lower by over 0.1 eV for 29 (18%), by 1.12 eV at most, and only a higher one for 25. It found one for 1 of the 2 that had none.", "In 14 random cases with no spin in the narrower cells, VASP's r²SCAN+rVV10 gave the saddles' heights over their two ends within 0.008 eV of this program's on average (1.0% of their mean size), and 0.04 eV at worst."], "search": "The learned potential PET-MAD relaxed 64 starts, and then 32 changes to the lowest. Another learned potential relaxed the lowest again. DFT relaxed 2 of the proposed structures.", "reaction": "Rh(solid) → Rh*", "its_energy_eV": {"covered": {"rev-vdW-DF2": -0.52, "r²SCAN+rVV10": -0.47, "optB88-vdW": -0.57, "RPBE": -0.62, "range": "0.15 eV, 28% of their mean size (0.10 eV without RPBE)", "signs": "agree"}, "clean": {"rev-vdW-DF2": 1.03, "r²SCAN+rVV10": 1.07, "optB88-vdW": 0.93, "RPBE": 0.76}}, "rise_from_the_clean_face_eV": {"rev-vdW-DF2": -1.55, "r²SCAN+rVV10": -1.54, "optB88-vdW": -1.5, "RPBE": -1.38, "range": "0.17 eV, 11% of their mean size (0.05 eV without RPBE)", "signs": "agree"}, "in_rev-vdW-DF2": {"bonded": "Rh to 2 Al and 2 Rh; Rh to a spectator's Al (×4)", "bonded_on_the_clean_face": "Rh to 2 Al and 2 Rh", "bonds_to_the_slab_Å": {"Rh1–Al(s)": [2.42, 2.42], "Rh1–Rh(s)": [2.85, 2.85]}, "bader_charge_e": -2.15, "work_function_eV": {"the_layer_alone": 4.25, "with_it": 4.61}, "wavenumbers_cm-1": "153 160 171", "to_the_nearest_spectators_Å": ["Rh1–Al(l) 2.59", "Rh1–Al(l) 2.59", "Rh1–Al(l) 2.60", "Rh1–Al(l) 2.60"], "structure_Å": "Rh1 0.00 0.00 1.67; Al(s) 0.89 1.26 -0.20; Al(s) -0.89 -1.26 -0.20; Rh(s) 1.83 -1.29 -0.09; Rh(s) -1.83 1.29 -0.09; Al(l) -0.67 2.50 1.88; Al(l) 0.67 -2.50 1.88; Al(l) 2.58 0.20 1.88; Al(l) -2.58 -0.20 1.88"}, "run_times": ["a search for a fragment's layers with the learned potential PET-MAD (124 atoms): 4,062 s on 16 vCPUs (AMD EPYC).", "anneals by molecular dynamics, and relaxations with a learned potential, and not DFT (84 atoms): 36 s on one shared H100.", "relaxations with a learned potential, and not DFT, 2 runs (84 to 85 atoms): 1 to 2 s each on one shared H100.", "rev-vdW-DF2 relaxation of a slab in our DFT code, 6 runs (84 to 85 atoms): 128 to 240 s each on 16 vCPUs (AMD EPYC).", "rev-vdW-DF2 single point on a slab in our DFT code, with a search for lower electronic states, 3 runs (84 to 85 atoms): 19 to 274 s each on 16 vCPUs (AMD EPYC, Intel Xeon).", "a search for a fragment's poses with the learned potential PET-MAD (65 atoms): 32 s on 16 vCPUs (Intel Xeon).", "a search for a fragment's poses among spectators with the learned potential PET-MAD (85 atoms): 235 s on 16 vCPUs (AMD EPYC).", "r²SCAN+rVV10 single point on a slab in our DFT code, with a search for lower electronic states, 2 runs (84 to 85 atoms): 109 to 134 s each on 16 vCPUs (AMD EPYC).", "optB88-vdW single point on a slab in our DFT code, with a search for lower electronic states, 2 runs (84 to 85 atoms): 39 to 51 s each on 16 vCPUs (AMD EPYC).", "RPBE single point on a slab in our DFT code, with a search for lower electronic states, 2 runs (84 to 85 atoms): 28 s each on 16 vCPUs (AMD EPYC).", "rev-vdW-DF2 force constants of an adsorbate by finite differences in our DFT code (85 atoms): 103 s on 16 vCPUs (AMD EPYC)."]}